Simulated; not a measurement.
{"material": "amorphous Hf₀.₆Pr₀.₄O₁.₃₁N₀.₃₃ on monolayer MoSe₂", "family": "amorphous insulators on monolayer channels", "design": {"channel": "MoSe2", "host": "Hf", "guest": "Pr", "share": 0.4, "nitrogen": 0.2}, "what": "one periodic stack of amorphous Hf₀.₆Pr₀.₄O₁.₃₁N₀.₃₃ and monolayer MoSe₂, with two interfaces", "formula": "Hf27Mo12Pr18H8N16O61Se24", "method": "A stack is periodic, with one perfect trigonal prismatic sheet of 12 formula units between the two faces of a film of the insulator. The film was melted and quenched alone by the learned potential PET-MAD, with every mass set to 25 u, and four hydrogens on each face, which extra anions balance (two H₂O in an oxide). Restraints kept it within 21 Å, the anions apart, and each hydrogen on an anion near its face. That potential, with D3's dispersion, laid the sheet on the film and set the stack's height. Then r²SCAN+rVV10 relaxed its atoms for up to about eight steps at Γ, and r²SCAN at one other k-point lined up the sheet and the film's middle by the potentials at their atoms. The insulator's edges are medians over 6 cells of the glass alone, which PET-MAD quenched and r²SCAN relaxed. They are from PBE0 with 1/ε∞ of exact exchange, in one snapshot of PET-MAD's zero-point and 300 K vibrations. The sheet is cut from the 2H crystal, as r²SCAN+rVV10 relaxes that. Its edges are the free sheet's in HSE06, each moved as spin–orbit coupling moves r²SCAN's. The code is our DFT code, but for the crystal, the spin–orbit shifts and the glass's ε∞, which are VASP's.", "check_against_measurements": {"summary": "This method failed its check, against 20 barriers for holes by photoemission on MoS₂ and WS₂ of one or more layers. A change of insulator was 1.31 eV off (root mean square), where 0.5 was allowed and predicting no change gives 1.28. The values were 1.0 eV off, and the worst, one each of TiO₂ and ZnO, 2.5 eV. Three changes of channel on silica were 0.95 eV off, against 0.57. Six conduction edges by internal photoemission were from 0.4 eV too low to 1.4 eV too high. These figures are from before hydrogen was tethered to the anions in the melt. The channel's gap, which the barrier for electrons subtracts, is unchecked, as are the density, the permittivity and the bonds.", "properties": {}}, "known_limit": "Where our DFT code holds a lanthanide's 4f shell in the core, it uses pslibrary's PAW files with an added f projector. That projector was set by agreement with VASP, so a repeat in VASP isn't wholly independent.", "caveats": ["The barriers rest on the dipoles of the film's faces, which the potential and the assumed amount of hydrogen set, and the standard errors leave that out. The potential feels no long-range field, and nothing keeps a film unpolarised. So a stack's barriers are for the film's middle, between faces whose own can differ by 2 eV. An insulator that is grown on a sheet may meet it quite differently, and its screening of the sheet's gap isn't included.", "A stack has a gap if r²SCAN gives it over 0.3 eV at its one k-point. The others are averaged in, and the mean is unsound if they are the majority.", "The learned potential treated Pr as La. DFT has Pr with its 4f shell in the core, so the edges leave out any 4f levels.", "By our own rule, a cell is partly crystallised if its cations' strongest Bragg peak is over half a perfect crystal's. Glassy ones have 0.15 to 0.4 of it, and some lie between.", "The hybrid's gaps of these glasses can miss those of real films by about 2 eV either way. Silica's is 9.9 eV against a measured 8.9 (Afanas'ev and Stesmans, 2000).", "The quick quench leaves defects in some films, such as molecules of water, or silicon with under four anions."], "this_stack": {"electron_barrier_ev": 3.098, "hole_barrier_ev": -0.499, "r2scan_gap_at_one_k_point_ev": 0.084}, "mean_of_all_stacks": {"electron_barrier_ev": 2.563, "hole_barrier_ev": 0.029, "percent_with_a_gap": 93.75}, "partly_crystallised": false, "strongest_bragg_peak_of_the_cations": 0.325, "closest_pair_across_without_hydrogen": {"atoms": "Se–O", "angstrom": 2.96}, "hydrogens_on_no_anion": 0, "oxygens_with_two_or_more_hydrogens": 0, "quench_ps": 15.0, "structure_from_learned_potential": {"lattice_angstrom": [[11.46, 0.0, 0.0], [-5.73, 9.924, 0.0], [0.0, 0.0, 25.315]], "sites_fractional": [["Mo", 0.1639, 0.6815, 0.0689], ["Se", 0.8323, 0.3457, 0.0031], ["Se", 0.8287, 0.3469, 0.1344], ["Mo", 0.3306, 0.0122, 0.0685], ["Se", 0.9986, 0.6785, 0.0016], ["Se", 0.9963, 0.6818, 0.1332], ["Mo", 0.1667, 0.18, 0.0694], ["Se", 0.8323, 0.8471, 0.9995], ["Se", 0.8279, 0.8463, 0.1256], ["Mo", 0.3319, 0.5127, 0.0689], ["Se", 0.0049, 0.1869, 0.0048], ["Se", 0.9951, 0.1759, 0.1336], ["Mo", 0.4961, 0.8444, 0.0666], ["Se", 0.1618, 0.5117, 0.0057], ["Se", 0.1653, 0.5146, 0.1347], ["Mo", 0.4982, 0.3469, 0.0681], ["Se", 0.1675, 0.0162, 0.0022], ["Se", 0.1617, 0.0097, 0.1338], ["Mo", 0.6608, 0.6773, 0.0641], ["Se", 0.3309, 0.3458, 0.0033], ["Se", 0.3327, 0.3475, 0.1348], ["Mo", 0.8313, 0.0156, 0.0648], ["Se", 0.4925, 0.6767, 0.0005], ["Se", 0.5002, 0.6808, 0.1325], ["Mo", 0.6644, 0.1791, 0.068], ["Se", 0.3287, 0.8456, 0.0023], ["Se", 0.333, 0.8469, 0.134], ["Mo", 0.8317, 0.514, 0.0676], ["Se", 0.4975, 0.1791, 0.0032], ["Se", 0.4979, 0.1795, 0.1334], ["Mo", 0.9998, 0.8465, 0.0657], ["Se", 0.6639, 0.5093, 0.001], ["Se", 0.6661, 0.5181, 0.1311], ["Mo", 0.9965, 0.3462, 0.0704], ["Se", 0.6622, 0.0138, 0.0007], ["Se", 0.6648, 0.009, 0.1308], ["Hf", 0.8471, 0.867, 0.7162], ["O", 0.4061, 0.4947, 0.5728], ["N", 0.031, 0.9246, 0.8496], ["Pr", 0.2088, 0.4495, 0.6201], ["Pr", 0.2138, 0.2526, 0.7345], ["O", 0.5963, 0.823, 0.4784], ["Hf", 0.2363, 0.6478, 0.7237], ["Hf", 0.0084, 0.6824, 0.6539], ["N", 0.6331, 0.43, 0.2578], ["O", 0.1814, 0.7243, 0.3967], ["Pr", 0.5608, 0.1097, 0.5398], ["O", 0.3944, 0.1726, 0.7657], ["Hf", 0.0005, 0.8149, 0.5231], ["O", 0.2942, 0.1499, 0.291], ["O", 0.0742, 0.0477, 0.3547], ["O", 0.8026, 0.7103, 0.5588], ["Hf", 0.0828, 0.1939, 0.5038], ["O", 0.0217, 0.5575, 0.7138], ["N", 0.0715, 0.84, 0.6], ["O", 0.921, 0.6089, 0.4925], ["O", 0.6145, 0.2328, 0.339], ["O", 0.7046, 0.4636, 0.424], ["O", 0.5598, 0.3496, 0.6758], ["O", 0.0861, 0.9002, 0.4439], ["Pr", 0.9446, 0.6046, 0.3861], ["O", 0.2695, 0.5778, 0.8893], ["O", 0.0857, 0.6039, 0.6011], ["O", 0.6276, 0.1959, 0.6229], ["O", 0.6547, 0.6924, 0.6971], ["O", 0.3214, 0.0368, 0.5877], ["O", 0.5988, 0.6575, 0.2988], ["O", 0.9687, 0.4347, 0.829], ["O", 0.2347, 0.5764, 0.2799], ["O", 0.3813, 0.614, 0.3664], ["O", 0.7575, 0.0409, 0.5565], ["Hf", 0.3048, 0.7324, 0.327], ["Pr", 0.7032, 0.9291, 0.2846], ["O", 0.6665, 0.5376, 0.7963], ["O", 0.0291, 0.2992, 0.5542], ["Pr", 0.055, 0.3479, 0.8831], ["N", 0.4318, 0.704, 0.7799], ["O", 0.9096, 0.0971, 0.8966], ["O", 0.3599, 0.6544, 0.6668], ["O", 0.9541, 0.7624, 0.7201], ["Pr", 0.5689, 0.8502, 0.6516], ["O", 0.4326, 0.929, 0.4801], ["O", 0.3571, 0.0914, 0.3918], ["Pr", 0.4324, 0.0772, 0.6725], ["Hf", 0.766, 0.8731, 0.5309], ["N", 0.0769, 0.2401, 0.8118], ["Pr", 0.0863, 0.9328, 0.2823], ["Pr", 0.0899, 0.5361, 0.5083], ["O", 0.453, 0.9228, 0.6036], ["O", 0.8166, 0.5392, 0.6378], ["O", 0.0913, 0.3578, 0.4511], ["O", 0.1712, 0.4399, 0.717], ["O", 0.2277, 0.8516, 0.2981], ["Hf", 0.6143, 0.943, 0.788], ["Hf", 0.9346, 0.9132, 0.409], ["O", 0.7949, 0.1052, 0.7983], ["Hf", 0.5842, 0.2589, 0.4172], ["O", 0.4753, 0.8517, 0.286], ["Pr", 0.3666, 0.4893, 0.2868], ["Hf", 0.271, 0.1981, 0.3656], ["Hf", 0.5704, 0.6379, 0.7676], ["N", 0.7433, 0.3575, 0.7452], ["O", 0.5466, 0.9794, 0.7228], ["Pr", 0.6118, 0.6662, 0.3932], ["Hf", 0.2773, 0.9018, 0.4354], ["O", 0.6034, 0.7485, 0.5755], ["Hf", 0.769, 0.6473, 0.2833], ["O", 0.6704, 0.1507, 0.4418], ["O", 0.6081, 0.4364, 0.5464], ["O", 0.9396, 0.09, 0.4362], ["O", 0.4383, 0.444, 0.7451], ["Hf", 0.9028, 0.1398, 0.6149], ["O", 0.6555, 0.1158, 0.2457], ["Pr", 0.174, 0.9304, 0.7636], ["Hf", 0.5844, 0.9537, 0.4269], ["O", 0.2243, 0.0732, 0.6813], ["Hf", 0.4098, 0.3367, 0.512], ["Hf", 0.2921, 0.4538, 0.4204], ["O", 0.4303, 0.9117, 0.3797], ["N", 0.8177, 0.9699, 0.6596], ["N", 0.9846, 0.9973, 0.5415], ["O", 0.4196, 0.3949, 0.3631], ["O", 0.1802, 0.8013, 0.5101], ["N", 0.4795, 0.2184, 0.4839], ["N", 0.8624, 0.8249, 0.2442], ["O", 0.2241, 0.8014, 0.678], ["Hf", 0.5571, 0.3537, 0.7546], ["Hf", 0.1579, 0.0626, 0.6043], ["O", 0.3003, 0.6651, 0.5605], ["Pr", 0.809, 0.3322, 0.2893], ["O", 0.8629, 0.152, 0.3185], ["N", 0.8021, 0.7735, 0.464], ["Pr", 0.9399, 0.3062, 0.7511], ["Hf", 0.9324, 0.0427, 0.821], ["Hf", 0.7528, 0.355, 0.6646], ["O", 0.927, 0.3875, 0.3726], ["O", 0.1699, 0.326, 0.3539], ["O", 0.2911, 0.5966, 0.4663], ["Hf", 0.2541, 0.8168, 0.5862], ["O", 0.4951, 0.9216, 0.8488], ["O", 0.0148, 0.018, 0.7514], ["Pr", 0.4436, 0.0524, 0.2959], ["N", 0.8599, 0.7587, 0.3525], ["O", 0.8914, 0.5665, 0.2988], ["O", 0.2524, 0.26, 0.4482], ["O", 0.6852, 0.8984, 0.3755], ["O", 0.0924, 0.199, 0.6457], ["Hf", 0.3381, 0.7413, 0.8384], ["Pr", 0.6133, 0.5541, 0.6207], ["N", 0.7371, 0.8485, 0.7849], ["N", 0.4789, 0.521, 0.4683], ["Hf", 0.9794, 0.2447, 0.381], ["Pr", 0.8997, 0.571, 0.7877], ["O", 0.8845, 0.2805, 0.6564], ["Hf", 0.7294, 0.5717, 0.4937], ["Hf", 0.4445, 0.6503, 0.5202], ["N", 0.238, 0.225, 0.5539], ["N", 0.1976, 0.7425, 0.7927], ["H", 0.5869, 0.3974, 0.2222], ["H", 0.8663, 0.8294, 0.2042], ["H", 0.6415, 0.1069, 0.208], ["H", 0.5642, 0.3721, 0.2858], ["H", 0.3251, 0.5883, 0.9197], ["H", 0.0984, 0.9735, 0.8795], ["H", 0.9635, 0.8362, 0.8676], ["H", 0.8592, 0.0426, 0.9262]]}, "structure_after_r2scan": {"lattice_angstrom": [[11.46, 0.0, 0.0], [-5.73, 9.924, 0.0], [0.0, 0.0, 25.315]], "sites_fractional": [["Mo", 0.1395, 0.7247, 0.065], ["Se", 0.8076, 0.3925, 0.9995], ["Se", 0.803, 0.3905, 0.1313], ["Mo", 0.3056, 0.0575, 0.0646], ["Se", 0.9723, 0.724, 0.9992], ["Se", 0.973, 0.7247, 0.13], ["Mo", 0.1392, 0.2243, 0.0661], ["Se", 0.8051, 0.8899, 0.9978], ["Se", 0.8027, 0.8934, 0.128], ["Mo", 0.3045, 0.5575, 0.0655], ["Se", 0.9756, 0.2307, 0.0013], ["Se", 0.9702, 0.2228, 0.131], ["Mo", 0.4703, 0.8895, 0.0631], ["Se", 0.1374, 0.5573, 0.0002], ["Se", 0.1402, 0.5599, 0.132], ["Mo", 0.4731, 0.3911, 0.0652], ["Se", 0.1387, 0.0587, 0.9995], ["Se", 0.138, 0.0554, 0.1308], ["Mo", 0.6381, 0.7244, 0.0636], ["Se", 0.305, 0.3902, 0.0002], ["Se", 0.3068, 0.3917, 0.1314], ["Mo", 0.8059, 0.0586, 0.0627], ["Se", 0.4702, 0.7221, 0.9985], ["Se", 0.4727, 0.7255, 0.13], ["Mo", 0.6386, 0.2254, 0.0639], ["Se", 0.3036, 0.8906, 0.9983], ["Se", 0.3073, 0.8915, 0.1302], ["Mo", 0.8056, 0.558, 0.065], ["Se", 0.4715, 0.2248, 0.9988], ["Se", 0.4724, 0.2233, 0.1303], ["Mo", 0.9712, 0.8911, 0.0643], ["Se", 0.6391, 0.5566, 0.9989], ["Se", 0.6398, 0.561, 0.1299], ["Mo", 0.9727, 0.3938, 0.0668], ["Se", 0.6379, 0.0584, 0.9974], ["Se", 0.6379, 0.0562, 0.1266], ["Hf", 0.8587, 0.857, 0.7162], ["O", 0.4093, 0.4764, 0.5755], ["N", 0.027, 0.8986, 0.8462], ["Pr", 0.2118, 0.4463, 0.6218], ["Pr", 0.2264, 0.2438, 0.7314], ["O", 0.6024, 0.8083, 0.4813], ["Hf", 0.2496, 0.6409, 0.7257], ["Hf", 0.0175, 0.67, 0.6554], ["N", 0.5863, 0.4413, 0.2527], ["O", 0.178, 0.6949, 0.402], ["Pr", 0.5691, 0.094, 0.5415], ["O", 0.403, 0.1602, 0.7647], ["Hf", 0.0059, 0.798, 0.5238], ["O", 0.2968, 0.1261, 0.2936], ["O", 0.0813, 0.0395, 0.3587], ["O", 0.8092, 0.6948, 0.5592], ["Hf", 0.0894, 0.1814, 0.5042], ["O", 0.0328, 0.5479, 0.7158], ["N", 0.0785, 0.8248, 0.6004], ["O", 0.9268, 0.5914, 0.4912], ["O", 0.6183, 0.2264, 0.3387], ["O", 0.7119, 0.4533, 0.4238], ["O", 0.5672, 0.3342, 0.6766], ["O", 0.0932, 0.8854, 0.4448], ["Pr", 0.9423, 0.5881, 0.3855], ["O", 0.2862, 0.5639, 0.8898], ["O", 0.0938, 0.5878, 0.6037], ["O", 0.6397, 0.1852, 0.6233], ["O", 0.6656, 0.6863, 0.6964], ["O", 0.3295, 0.0216, 0.5878], ["O", 0.6109, 0.6629, 0.3031], ["O", 0.9783, 0.4257, 0.8305], ["O", 0.2445, 0.5606, 0.2784], ["O", 0.3896, 0.5997, 0.368], ["O", 0.7622, 0.0278, 0.5587], ["Hf", 0.3056, 0.7082, 0.3281], ["Pr", 0.7042, 0.9118, 0.2899], ["O", 0.6785, 0.5302, 0.7969], ["O", 0.0389, 0.2908, 0.5542], ["Pr", 0.0771, 0.3435, 0.8799], ["N", 0.4444, 0.6975, 0.781], ["O", 0.9371, 0.0953, 0.8979], ["O", 0.3719, 0.6506, 0.668], ["O", 0.9657, 0.7521, 0.7217], ["Pr", 0.584, 0.8441, 0.6522], ["O", 0.4342, 0.9123, 0.4832], ["O", 0.369, 0.0792, 0.3946], ["Pr", 0.4433, 0.0657, 0.6722], ["Hf", 0.7733, 0.8595, 0.5331], ["N", 0.0953, 0.2337, 0.8096], ["Pr", 0.0835, 0.9146, 0.2887], ["Pr", 0.102, 0.529, 0.5065], ["O", 0.4625, 0.9113, 0.6045], ["O", 0.8238, 0.5318, 0.6407], ["O", 0.1018, 0.3473, 0.4507], ["O", 0.1823, 0.432, 0.7171], ["O", 0.2191, 0.8258, 0.3049], ["Hf", 0.6268, 0.936, 0.7885], ["Hf", 0.9415, 0.902, 0.4114], ["O", 0.8083, 0.0986, 0.8009], ["Hf", 0.5871, 0.2465, 0.418], ["O", 0.4738, 0.8355, 0.2883], ["Pr", 0.3851, 0.4742, 0.2909], ["Hf", 0.2794, 0.1839, 0.368], ["Hf", 0.5822, 0.6296, 0.7673], ["N", 0.7542, 0.349, 0.7458], ["O", 0.5587, 0.9704, 0.7232], ["Pr", 0.623, 0.6582, 0.3969], ["Hf", 0.2761, 0.8768, 0.4376], ["O", 0.6115, 0.7325, 0.5784], ["Hf", 0.7678, 0.6375, 0.2825], ["O", 0.6703, 0.1345, 0.442], ["O", 0.6164, 0.4213, 0.5489], ["O", 0.9461, 0.0787, 0.4374], ["O", 0.4514, 0.4357, 0.7437], ["Hf", 0.9146, 0.1337, 0.6157], ["O", 0.6539, 0.0948, 0.2507], ["Pr", 0.1824, 0.9193, 0.7616], ["Hf", 0.584, 0.9365, 0.4304], ["O", 0.232, 0.0601, 0.6813], ["Hf", 0.4172, 0.3245, 0.5151], ["Hf", 0.3048, 0.4422, 0.4222], ["O", 0.429, 0.8891, 0.3825], ["N", 0.8328, 0.9636, 0.6604], ["N", 0.991, 0.9831, 0.5416], ["O", 0.4327, 0.3791, 0.3667], ["O", 0.1837, 0.782, 0.5116], ["N", 0.4912, 0.2107, 0.4864], ["N", 0.866, 0.8111, 0.2402], ["O", 0.2341, 0.7952, 0.6803], ["Hf", 0.5668, 0.3428, 0.7554], ["Hf", 0.165, 0.0455, 0.6054], ["O", 0.3066, 0.6514, 0.5612], ["Pr", 0.814, 0.3046, 0.2947], ["O", 0.8749, 0.1381, 0.3196], ["N", 0.8088, 0.7584, 0.4648], ["Pr", 0.9527, 0.303, 0.7512], ["Hf", 0.9462, 0.0373, 0.8189], ["Hf", 0.7616, 0.3454, 0.6653], ["O", 0.935, 0.3729, 0.3736], ["O", 0.184, 0.3145, 0.3545], ["O", 0.3057, 0.5857, 0.4676], ["Hf", 0.2638, 0.8026, 0.5878], ["O", 0.5094, 0.9133, 0.8505], ["O", 0.0268, 0.0108, 0.7505], ["Pr", 0.4414, 0.0286, 0.3044], ["N", 0.8736, 0.7544, 0.3505], ["O", 0.8636, 0.5314, 0.2975], ["O", 0.2607, 0.2462, 0.4498], ["O", 0.691, 0.8882, 0.3795], ["O", 0.1052, 0.1942, 0.6458], ["Hf", 0.3518, 0.7335, 0.8399], ["Pr", 0.6202, 0.542, 0.6223], ["N", 0.7484, 0.8415, 0.7843], ["N", 0.4917, 0.5091, 0.4705], ["Hf", 0.9937, 0.2336, 0.3822], ["Pr", 0.9105, 0.5641, 0.7884], ["O", 0.8967, 0.2737, 0.6578], ["Hf", 0.7339, 0.554, 0.4951], ["Hf", 0.4532, 0.6356, 0.5233], ["N", 0.242, 0.2055, 0.5536], ["N", 0.2104, 0.7338, 0.795], ["H", 0.5872, 0.4016, 0.2169], ["H", 0.8779, 0.8245, 0.2006], ["H", 0.6323, 0.0707, 0.2141], ["H", 0.5647, 0.3648, 0.2789], ["H", 0.3559, 0.5662, 0.9119], ["H", 0.0834, 0.9246, 0.8799], ["H", 0.9401, 0.8134, 0.8569], ["H", 0.8489, 0.0547, 0.9136]]}, "definitions": "The barrier for holes is the channel's valence edge less the insulator's, and that for electrons is the insulator's conduction edge less the channel's. By our own rule, the glass's valence edge passes over one filled level for every 20 anions, which in oxides usually puts it 0.2 to 0.7 eV under the highest, and with nitrogen can put it further. Its conduction edge passes over up to as many empty levels that are spread over fewer than ten atoms.", "run_times": ["r²SCAN and HSE06 on the channel in our DFT code, 2 runs (3 to 12 atoms): 10 to 58 s each on 16 vCPUs (AMD EPYC).", "melt, quench and vibrations of the glass with PET-MAD, 6 runs (100 atoms): 880 to 1,924 s each on 4 vCPUs (AMD EPYC, Intel Xeon).", "r²SCAN relaxation of the glass in our DFT code, 6 runs (100 atoms): 159 to 1,098 s each on 16 vCPUs (AMD EPYC).", "levels of the glass in our DFT code, once with HSE06 and twice with dielectric-dependent PBE0, 6 runs (100 atoms): 478 to 856 s each on 16 vCPUs (AMD EPYC, Intel Xeon).", "melt and quench of the film with PET-MAD, 16 runs (130 atoms): 857 to 2,210 s each on 4 vCPUs (AMD EPYC, Intel Xeon).", "relaxation of the sheet on the film with PET-MAD and D3, 16 runs (166 atoms): 291 to 896 s each on 4 vCPUs (AMD EPYC, Intel Xeon).", "r²SCAN+rVV10 relaxation of the stack in our DFT code, 16 runs (166 atoms): 149 to 264 s each on 16 vCPUs (AMD EPYC, Intel Xeon)."]}